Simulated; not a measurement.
{"material": "YIn on AlSb(001)", "family": "metallic compounds on III–V and II–VI semiconductors", "design": {"semiconductor": "AlSb", "face": "(001)", "contact": "YIn"}, "name": "YIn on AlSb(001)", "semiconductor": "AlSb", "semiconductor_face": "(001)", "contact": "YIn", "contact_structure": "relaxed from COD 1539397", "contact_space_group": "Pm-3m", "spin": "none, so any magnetic order is left out", "terminating_element": null, "segregated_element": null, "method": "Periodic cells of alternating semiconductor and contact, each with two interfaces and its own orientation of the contact, which takes the strain. The learned potential PET-MAD chose each cell's endings and arrangement. Our DFT code then relaxed all but the semiconductor's middle in r²SCAN (PAW, 480 eV). A barrier joins r²SCAN's Fermi level to the bulk's HSE06 band edges through the electrostatic potential in that middle, with spin–orbit coupling in the valence edge. It and the interface energy are means of the cell's two interfaces. The interface energy is against the bulk semiconductor and the strained contact, whose strain energy is the learned potential's, at the chemical potentials given, which are in the middle of any range that is left free, and against the pure element for any added atoms. That with no reservoir has each cell at the potentials that favour it least, of those that the two crystals allow. A relaxation has settled once its forces are under 0.12 eV/Å and the next step promises under 0.03 eV, or once they are under 0.35 eV/Å and two steps have gained under 0.03 eV.", "check_against_measurements": {"summary": "This method failed its comparison with measurements on such contacts. Against 47 published barriers of cleanly laid contacts on III–V crystals, nearly all pure metals and two on an antimony-covered face, it was 0.30 eV off (root mean square), and 0.19 eV too low on average. The difference between two contacts on one crystal was 0.22 eV off, which is worse than the 0.17 eV of predicting none, though the difference between two semiconductors under one metal did beat that. These compounds, the ordered alloys and interface energies are unchecked. So these values are this method's, and aren't known to be a real contact's.", "properties": {}}, "notes": ["every interface is clean and at 0 K; the search lets the outer 3 to 4 Å of each crystal mix, which for a reactive metal can take up most or all of the contact, as that may be only 11 Å thick", "the search is short and can miss the lowest arrangement, and the barriers have no image lowering or band bending", "the k-mesh is shifted to leave out the zone's centre, so states at a band's very edge aren't sampled; a negative barrier means that the Fermi level lies in the band, and its size is rough", "VASP supplied the band edges' small steps from the k-mesh to the true extrema, and the spin–orbit shift"], "caution": "Some of these results are doubtful; see the notes after them.", "electron_barrier_eV": 0.69, "hole_barrier_eV": 0.88, "hse06_band_gap_eV": 1.57, "interface_energy_J_per_m2": -0.34, "interface_energy_with_no_reservoir_J_per_m2": 0.26, "values_are": "means over the cells", "cells_without_a_result": 0, "barrier_standard_error_eV": 0.17, "barrier_standard_error_is": "from the difference between a cell's two interfaces", "chemical_potentials_against_the_elements_eV": {"Al": -0.27, "Sb": -0.27, "Y": -0.62, "In": -0.62}, "cells": [{"contact_face": "(100)", "contact_strains_percent": [4.1, 4.1], "area_angstrom2": 76.4, "formula": "Al32In20Sb37Y27", "electron_barrier_eV": 0.69, "hole_barrier_eV": 0.88, "interface_energy_J_per_m2": -0.34, "rough_electron_barriers_at_the_semiconductors_upper_and_lower_faces_from_the_field_in_its_middle_eV": [0.86, 0.51], "k_mesh": [4, 4, 1], "largest_force_eV_per_angstrom": 0.116, "relaxation_settled": true, "thickest_mixed_layer_angstrom": 2.5, "contact_atoms": 47, "contact_atoms_over_3.6_angstrom_from_the_semiconductors": 28, "structure_from_the_learned_potential": {"lattice_angstrom": [[8.74, 0.0, 0.0], [0.0, 8.74, 0.0], [-1.594, 3.86, 42.616]], "species": ["In", "In", "In", "In", "In", "Y", "Y", "Y", "Y", "Y", "Sb", "Sb", "Sb", "Sb", "Al", "Al", "Al", "Al", "Y", "Y", "Sb", "Sb", "Sb", "Sb", "Al", "Al", "Al", "Al", "Sb", "Sb", "Sb", "Sb", "Al", "Al", "Al", "Al", "Sb", "Sb", "Sb", "Sb", "Al", "Al", "Al", "Al", "Sb", "Sb", "Sb", "Sb", "Al", "Al", "Al", "Al", "Sb", "Sb", "Sb", "Sb", "Al", "Al", "Al", "Al", "Sb", "Sb", "Sb", "Sb", "Al", "Al", "Al", "Al", "Sb", "Sb", "Sb", "Sb", "Al", "Al", "Al", "Al", "Sb", "Sb", "Sb", "Sb", "Sb", "Y", "Y", "Y", "Y", "Y", "In", "In", "In", "In", "In", "Y", "Y", "Y", "Y", "Y", "In", "In", "In", "In", "In", "Y", "Y", "Y", "Y", "Y", "In", "In", "In", "In", "In", "Y", "Y", "Y", "Y", "Y"], "cartesian_positions_angstrom": [[8.768, 6.182, -17.018], [3.298, 7.906, -16.997], [6.704, 1.021, -16.976], [1.636, 2.879, -16.867], [5.0, 4.265, -16.744], [0.482, 0.226, -15.152], [6.259, 6.971, -14.987], [4.112, 1.381, -14.976], [7.816, 3.714, -14.897], [2.543, 5.895, -14.728], [5.037, 4.414, -13.778], [1.744, 2.832, -13.645], [6.783, 1.075, -13.551], [8.713, 6.331, -13.122], [4.363, 7.575, -12.833], [2.253, 0.271, -12.791], [6.471, 6.614, -11.638], [2.263, 6.408, -11.56], [4.499, 2.204, -11.504], [8.706, 2.067, -11.223], [6.579, 4.313, -10.212], [6.53, 0.061, -10.072], [2.237, 4.181, -10.105], [2.121, 8.721, -10.045], [0.008, 4.394, -8.548], [4.421, 4.341, -8.521], [4.381, 0.001, -8.467], [8.654, 0.043, -8.428], [4.369, 6.528, -6.981], [4.373, 2.186, -6.954], [0.004, 6.555, -6.98], [-0.003, 2.246, -6.951], [6.555, 2.185, -5.408], [6.555, 6.555, -5.408], [2.185, 2.185, -5.408], [2.185, 6.555, -5.408], [6.555, 4.37, -3.863], [6.555, 0.0, -3.863], [2.185, 4.37, -3.863], [2.185, 0.0, -3.863], [0.0, 0.0, -2.318], [0.0, 4.37, -2.318], [4.37, 0.0, -2.318], [4.37, 4.37, -2.318], [0.0, 2.185, -0.772], [0.0, 6.555, -0.772], [4.37, 2.185, -0.772], [4.37, 6.555, -0.772], [2.185, 6.555, 0.772], [2.185, 2.185, 0.772], [6.555, 6.555, 0.772], [6.555, 2.185, 0.772], [2.185, 0.0, 2.318], [2.185, 4.37, 2.318], [6.555, 0.0, 2.318], [6.555, 4.37, 2.318], [4.37, 4.37, 3.863], [4.37, 0.0, 3.863], [0.0, 4.37, 3.863], [0.0, 0.0, 3.863], [4.37, 6.555, 5.408], [4.37, 2.185, 5.408], [0.0, 6.555, 5.408], [0.0, 2.185, 5.408], [6.58, 2.102, 6.927], [6.537, 6.422, 6.976], [2.157, 2.262, 6.925], [2.201, 6.687, 6.974], [2.365, 4.46, 8.455], [6.377, 8.647, 8.461], [6.702, 4.211, 8.548], [2.037, 0.154, 8.548], [4.459, 3.529, 9.891], [4.276, 0.847, 9.888], [0.241, 4.4, 10.024], [8.502, 8.702, 10.032], [-0.002, 6.546, 11.592], [7.115, 1.358, 11.993], [1.617, 3.002, 11.997], [3.498, 8.212, 12.077], [5.24, 4.885, 12.087], [4.369, 2.178, 12.932], [2.534, 5.675, 13.22], [6.209, 7.423, 13.22], [0.892, 0.356, 13.312], [7.837, 3.997, 13.326], [1.773, 3.077, 15.163], [6.964, 1.296, 15.172], [3.582, 8.342, 15.136], [5.159, 4.762, 15.169], [-0.013, 6.546, 15.308], [2.647, 5.753, 16.902], [7.838, 3.878, 16.937], [4.361, 2.176, 16.868], [0.927, 0.48, 16.898], [6.068, 7.38, 16.898], [5.195, 4.772, 18.725], [1.805, 3.095, 18.682], [6.964, 1.278, 18.653], [3.539, 8.339, 18.756], [-0.025, 6.57, 18.599], [2.525, 5.708, 20.429], [7.863, 3.937, 20.456], [4.426, 2.184, 20.518], [0.86, 0.48, 20.384], [6.155, 7.398, 20.441], [5.157, 4.821, 22.221], [1.759, 3.065, 22.224], [7.069, 1.307, 22.294], [3.539, 8.273, 22.111], [-0.052, 6.644, 22.208], [2.518, 5.705, 23.95], [7.817, 4.069, 23.959], [4.386, 2.104, 24.072], [1.045, 0.412, 23.929], [6.06, 7.454, 24.03]]}, "structure_relaxed_in_r2scan": {"lattice_angstrom": [[8.74, 0.0, 0.0], [0.0, 8.74, 0.0], [-1.57, 3.863, 42.681]], "species": ["In", "In", "In", "In", "In", "Y", "Y", "Y", "Y", "Y", "Sb", "Sb", "Sb", "Sb", "Al", "Al", "Al", "Al", "Y", "Y", "Sb", "Sb", "Sb", "Sb", "Al", "Al", "Al", "Al", "Sb", "Sb", "Sb", "Sb", "Al", "Al", "Al", "Al", "Sb", "Sb", "Sb", "Sb", "Al", "Al", "Al", "Al", "Sb", "Sb", "Sb", "Sb", "Al", "Al", "Al", "Al", "Sb", "Sb", "Sb", "Sb", "Al", "Al", "Al", "Al", "Sb", "Sb", "Sb", "Sb", "Al", "Al", "Al", "Al", "Sb", "Sb", "Sb", "Sb", "Al", "Al", "Al", "Al", "Sb", "Sb", "Sb", "Sb", "Sb", "Y", "Y", "Y", "Y", "Y", "In", "In", "In", "In", "In", "Y", "Y", "Y", "Y", "Y", "In", "In", "In", "In", "In", "Y", "Y", "Y", "Y", "Y", "In", "In", "In", "In", "In", "Y", "Y", "Y", "Y", "Y"], "cartesian_positions_angstrom": [[8.713, 6.196, -17.033], [3.274, 7.879, -17.021], [6.732, 0.971, -17.034], [1.658, 2.845, -16.941], [4.947, 4.277, -16.822], [0.482, 0.226, -15.131], [6.313, 6.93, -14.94], [4.16, 1.284, -15.016], [7.808, 3.678, -14.982], [2.496, 5.926, -14.746], [5.012, 4.389, -13.86], [1.793, 2.847, -13.804], [6.808, 1.082, -13.558], [8.65, 6.162, -13.078], [4.334, 7.553, -12.9], [2.242, 0.299, -12.802], [6.446, 6.641, -11.597], [2.219, 6.438, -11.574], [4.542, 2.266, -11.606], [8.736, 2.078, -11.347], [6.574, 4.327, -10.17], [6.546, 0.108, -10.039], [2.23, 4.205, -10.09], [2.163, 8.763, -10.042], [0.011, 4.401, -8.544], [4.416, 4.339, -8.52], [4.393, -0.003, -8.454], [8.681, 0.053, -8.435], [4.37, 6.526, -6.963], [4.372, 2.188, -6.936], [0.004, 6.565, -6.969], [0.001, 2.246, -6.936], [6.555, 2.185, -5.408], [6.555, 6.555, -5.408], [2.185, 2.185, -5.408], [2.185, 6.555, -5.408], [6.555, 4.37, -3.863], [6.555, 0.0, -3.863], [2.185, 4.37, -3.863], [2.185, 0.0, -3.863], [0.0, 0.0, -2.318], [0.0, 4.37, -2.318], [4.37, 0.0, -2.318], [4.37, 4.37, -2.318], [0.0, 2.185, -0.772], [0.0, 6.555, -0.772], [4.37, 2.185, -0.772], [4.37, 6.555, -0.772], [2.185, 6.555, 0.772], [2.185, 2.185, 0.772], [6.555, 6.555, 0.772], [6.555, 2.185, 0.772], [2.185, 0.0, 2.318], [2.185, 4.37, 2.318], [6.555, 0.0, 2.318], [6.555, 4.37, 2.318], [4.37, 4.37, 3.863], [4.37, 0.0, 3.863], [0.0, 4.37, 3.863], [0.0, 0.0, 3.863], [4.37, 6.555, 5.408], [4.37, 2.185, 5.408], [0.0, 6.555, 5.408], [0.0, 2.185, 5.408], [6.584, 2.094, 6.93], [6.539, 6.424, 6.982], [2.156, 2.269, 6.929], [2.201, 6.684, 6.98], [2.374, 4.459, 8.454], [6.367, 8.647, 8.46], [6.699, 4.207, 8.535], [2.042, 0.158, 8.537], [4.467, 3.52, 9.912], [4.272, 0.849, 9.915], [0.248, 4.376, 10.018], [8.495, 8.724, 10.024], [0.001, 6.547, 11.553], [7.102, 1.354, 12.0], [1.623, 3.0, 11.992], [3.523, 8.224, 12.092], [5.213, 4.876, 12.092], [4.362, 2.184, 13.036], [2.54, 5.683, 13.26], [6.202, 7.414, 13.263], [0.87, 0.339, 13.308], [7.857, 4.013, 13.311], [1.769, 3.057, 15.202], [6.953, 1.314, 15.208], [3.548, 8.344, 15.187], [5.194, 4.771, 15.215], [-0.002, 6.542, 15.321], [2.662, 5.719, 16.918], [7.865, 3.882, 16.911], [4.342, 2.181, 16.897], [0.882, 0.459, 16.901], [6.079, 7.416, 16.913], [5.249, 4.781, 18.708], [1.755, 3.059, 18.694], [6.957, 1.32, 18.679], [3.506, 8.34, 18.757], [-0.01, 6.537, 18.619], [2.583, 5.669, 20.437], [7.882, 3.934, 20.484], [4.394, 2.226, 20.522], [0.801, 0.445, 20.421], [6.163, 7.422, 20.464], [5.228, 4.816, 22.279], [1.749, 3.045, 22.234], [7.006, 1.34, 22.315], [3.511, 8.294, 22.124], [-0.03, 6.591, 22.232], [2.576, 5.684, 23.964], [7.871, 4.05, 24.035], [4.348, 2.108, 24.119], [0.963, 0.416, 23.947], [6.064, 7.452, 24.062]]}}], "notes_on_the_results": {"notes": ["in cell 1 the two interfaces together are rich in the semiconductor's anions, as the search could choose among a face's endings and add atoms; a real contact with fewer to draw on could have another barrier", "in its cell the two crystals have mixed, so the interface isn't abrupt: the barrier there is that of the mixed layer found, and not of the contact's own crystal and face, and the interface energy includes the heat of that reaction, as far as this thin cell and short search let it go", "the search could add or remove atoms at the chemical potentials given, as if from a reservoir, and the interface energy includes what that gained; had the two crystals been their only source, with pure elements left over, the same cells would give 0.26 J/m², or less if those elements reacted in turn"]}, "run_times": ["structure search with the learned potential PET-MAD (116 atoms): 603 s on 16 vCPUs (AMD EPYC).", "r²SCAN relaxation in our DFT code (116 atoms): 141 s on 16 vCPUs (Intel Xeon).", "r²SCAN single point in our DFT code (116 atoms): 513 s on 16 vCPUs (AMD EPYC)."]}